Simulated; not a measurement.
{"formula": "Sr2ZnSn2OS6", "space_group": "P-42_1m", "property": "relaxed structure and ground state", "method": {"name": "B3LYP", "program": "dft", "in_general": "The crystal is relaxed with density functional theory in a plane-wave PAW code, using B3LYP, a hybrid functional that was fitted to molecules, with a fifth of exact exchange, with spin. DFT starts from a learned potential's guess (PET-MAD or PET-OMat) where that lies near the starting structure, and from the starting structure too where the guess goes far. A few collinear magnetic orders are tried wherever a moment survives, and the relaxation keeps the starting symmetry unless such an order lowers it. All this is at 0 K, for perfectly ordered crystals, without zero-point energy, spin–orbit coupling, a Hubbard U or long-range dispersion forces. Here r²SCAN relaxes each crystal first and searches its magnetic orders. B3LYP then relaxes it again on a coarser k-mesh, and its energy is corrected to the usual mesh by the change that r²SCAN shows between the two. In HSE06, where we tested it, that leaves an error of about 2 meV per atom in an insulator, and up to 20 in a metal. Where both functionals give a crystal no moments and a gap of over 0.15 eV, and r²SCAN shows that the coarser mesh displaces its structure, that is corrected in the same way."}, "values": {"volume_Å3_per_atom": 26.24, "density_g_per_cm3": 3.62, "formation_energy_eV_per_atom": -1.385, "band_gap_eV": 3.3, "least_direct_gap_eV": 3.35, "magnetic_order": "none"}, "structure": {"cell": {"a": 9.852, "c": 6.489}, "sites": [["Sr", "4e", 0.1577, 0.6577, 0.4899], ["Zn", "2a", 0, 0, 0], ["Sn", "4e", 0.3679, 0.8679, 0.934], ["O", "2c", 0, 0.5, 0.2026], ["S", "4e", 0.3671, 0.8671, 0.297], ["S", "8f", 0.063, 0.1665, 0.2449]], "relaxed_in": "B3LYP", "starting_structure": "a measured one from the Crystallography Open Database", "before_relaxation": {"space_group": "P-42_1m", "cell": {"a": 9.664, "c": 6.33}, "sites": [["Sr", "4e", 0.1571, 0.6571, 0.4916], ["Zn", "2a", 0, 0, 0], ["Sn", "4e", 0.3664, 0.8664, 0.9294], ["O", "2c", 0, 0.5, 0.2106], ["S", "4e", 0.366, 0.866, 0.296], ["S", "8f", 0.0637, 0.1642, 0.2521]]}}, "measured": ["The calculation began from the structure of COD 1566786 (Cheng et al., Chemical Science, 2022, doi:10.1039/D2SC00099G)."], "notes_on_the_results": {"notes": ["Relaxed Sr₂ZnSn₂OS₆: space group P-42_1m, 24 atoms in the primitive cell, 26.24 Å³ per atom, 3.62 g/cm³", "Neighbours: Sr has 1 O at 2.88 Å and 7 S at 3.18 to 3.25 Å. Zn has 4 S at 2.37 Å [ZnS₄ tetrahedron, angles 96 to 117°]. Sn has 1 O at 2.04 Å and 3 S (1 at 2.36 and 2 at 2.40 Å) [SnOS₃ tetrahedron, angles 98 to 119°]. O has 2 Sn at 2.04 Å (129° apart) and 2 Sr at 2.88 Å. S1 has 1 Sn at 2.36 Å and 3 Sr (1 at 3.18 and 2 at 3.19 Å). S2 has 1 Zn at 2.37 Å, 1 Sn at 2.40 Å (Zn–S–Sn 109°) and 2 Sr at 3.20 and 3.25 Å. The shortest Sn–Sn distance is 3.68 Å, Zn–Sn 3.88 Å and Sr–Sn 3.97 Å.", "Formation energy: −1.385 eV per atom, from fcc Sr (space group Fm-3m), hcp Zn (space group P6_3/mmc), grey Sn (space group Fd-3m), O₂ molecules and orthorhombic S₈ (space group Fddd).", "Magnetism: no moments.", "r²SCAN had relaxed the crystal to 24.97 Å³ per atom.", "Band gap (B3LYP): 3.30 eV, indirect, from M to Γ. The least direct gap is 3.35 eV, at Γ. On this structure r²SCAN's gap is 2.39 eV, and its least direct gap is 2.44 eV."]}, "run_times": {"this_calculation": ["The learned potential PET-MAD, first guess at the structure, which DFT may not use (24 atoms): 14 s on 4 vCPUs (AMD EPYC).", "r²SCAN single point, 4 runs (24 atoms): from 11 s (8 k-points) to 39 s (72 k-points) on 4 vCPUs (AMD EPYC), summing to 1.9 min.", "r²SCAN relaxation (24 atoms, 16 k-points, 5 steps): 39 s on 4 vCPUs (Intel Xeon).", "B3LYP relaxation (24 atoms, 8 k-points, 7 steps): 95 s on 16 vCPUs (Intel Xeon).", "r²SCAN single point with band energies, 2 runs (24 atoms, 16 k-points): 12 s (bands at 13 k-points) and 33 s (bands at 37 k-points) on 16 vCPUs.", "B3LYP single point (24 atoms, 16 k-points): 4.0 min on 32 vCPUs (Intel Xeon).", "Together these used 2.9 vCPU-hours."]}}